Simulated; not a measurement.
{"material": "amorphous SiO₂/largely crystalline HfO₂ with an oxide layer of 75% Mo and 25% Ge", "family": "dipole layers between amorphous silica and largely crystalline hafnia", "design": {"dopant": "Ge", "codopant": "Mo", "share": 75}, "added_cations_1e14_per_cm2": {"Ge": 1.81, "Mo": 5.44}, "method": "Learned potentials made this structure. NEP89 quenched the two films, and PET-MAD relaxed them, and then, with every mass set to 25 u, melted the middle of the stack at 5000 K, held it at 3200 K for 4.5 ps, cooled it to 1400 K in 9 ps and then to 100 K, and relaxed it. r²SCAN at 500 eV (PAW, Γ point, dipole correction) then relaxed it for up to 12 steps, towards 0.12 eV/Å. Atoms tagged 0 stayed where the potentials put them, and those tagged 2 moved as one body. The undoped stacks' and crystalline oxides' values were calculated beforehand in the DFT code, with the same PAW files. A threshold shift is the vacuum step of a blank, which is the same stack with a layer of HfO₂, less this stack's.", "check_against_measurements": "This method missed its check: for six elements, differences between mean shifts were 0.32 V off, where 0.25 was allowed and predicting no change gives 0.44. That supports a large change's direction, and not its size. The other quantities are unchecked. No measured shift was compared for Ge. No measured shift was compared for Mo.", "limits": "There is no silicon channel, gate metal or fixed charge, and the layer was put at the interface by hand. The potentials have no explicit long-range electrostatics. PET-MAD's energies favour large dipoles more than r²SCAN's do, so it probably exaggerates differences between layers. The slab's free faces can set its gap. The melt's height is fixed by an assumed volume for each oxide, which the added thickness mostly repeats.", "note": "This is one small glass. Its step scatters from glass to glass by 0.6 to 1.2 V, depending on the layer, so only the mean of many is a prediction. A state's shares are as the DFT code divides it among the atoms, and another division would give other shares.", "zero_of_the_shifts": "The blank only adds HfO₂ to HfO₂, which should shift nothing, yet its vacuum step lies 0.26 ± 0.05 V from that of the stack with no layer, for an unknown cause. So the zero of these shifts is unsure by about that much, and those from the blank were mostly more negative than the measured ones. This layer's mean shift is negative from the blank and positive from the stack with no layer, so the calculation doesn't show which way it moves a threshold.", "threshold_shift_of_all_cells_V": {"mean": -0.179, "standard_error": 0.084, "cells": 123, "mean_from_the_stack_with_no_layer": 0.086}, "r2SCAN": {"vacuum_step_hafnia_less_silica_eV": -0.497, "slab_gap_eV": 1.693, "highest_filled_state_shares": {"O": 0.96, "Si": 0.0, "Hf": 0.04, "Mo": 0.0, "Ge": 0.0}, "lowest_empty_state_shares": {"O": 0.39, "Si": 0.0, "Hf": 0.02, "Mo": 0.58, "Ge": 0.01}, "threshold_shift_V": -1.047, "largest_force_left_eV_per_angstrom": 0.067, "dopants": {"Ge": {"effective_coordination_number": 3.92, "oxygen_bond_angstrom": 1.759, "share_of_its_oxygens_on_Si": 0.0, "share_of_its_oxygens_on_Hf": 0.88}, "Mo": {"effective_coordination_number": 3.77, "oxygen_bond_angstrom": 1.779, "share_of_its_oxygens_on_Si": 0.05, "share_of_its_oxygens_on_Hf": 0.55}}, "Si_O_Si_bridges": 46, "oxygens_on_one_Si": 4, "O_O_bonds": 0}, "structure_from_the_learned_potentials": {"cell_angstrom": [10.5, 10.5, 31.0], "elements": "O Si Si Si O O O Si O O O O O O O Si O O Si Si O O Si O O Si O O Si O Si O Si O Si O O O Si O O O O O Si Si O O O Si O O O O Si O O Si O O O O O Si O Si O Si Si Si O O O O O Hf O Hf O O Hf Hf Hf Hf Hf O O O Hf O O O O Hf O Hf O O O O O O O O O O O O O Hf O Hf Hf O Hf Hf O O O O Hf Hf O O O Hf O O Hf O Hf Hf Hf O O O Hf O O O O Hf O O Mo O O O O Mo O Mo O Ge O O O O O O Mo O O Ge Mo O O O O O Mo O O O", "tags": "111010100110101011000100100011101000011111101111011010101000010100111010111121111111212121222221221212221222122122211111211122211122221122122121111111111111111111111111111111", "positions_angstrom": [[0.613, 7.22, 13.402], [6.194, 8.35, 10.472], [2.147, 6.677, 13.293], [6.634, 8.382, 7.684], [6.285, 4.626, 11.721], [3.826, 2.789, 8.999], [6.555, 9.238, 11.769], [9.465, 2.589, 8.452], [0.504, 2.255, 7.988], [8.923, 5.931, 12.896], [2.031, 7.622, 9.761], [0.215, 10.23, 7.945], [4.627, 7.997, 10.236], [9.564, 5.928, 6.264], [6.647, 2.064, 10.854], [0.152, 10.073, 6.31], [10.5, 3.924, 12.241], [8.556, 4.88, 10.612], [8.408, 1.641, 6.015], [4.251, 2.934, 7.459], [5.741, 6.997, 7.686], [5.897, 2.445, 13.389], [5.97, 5.375, 7.607], [7.142, 5.053, 6.543], [6.95, 6.924, 10.6], [5.689, 0.572, 6.277], [8.088, 7.968, 7.141], [10.138, 7.206, 8.575], [8.228, 1.895, 11.214], [2.132, 5.151, 12.686], [7.016, 5.335, 10.452], [8.391, 1.663, 7.65], [3.526, 3.779, 10.256], [6.766, 9.087, 9.126], [2.854, 0.858, 6.323], [1.548, 0.157, 5.65], [4.211, 0.313, 5.607], [1.22, 0.79, 10.171], [0.488, 7.088, 9.917], [8.751, 8.592, 13.123], [3.63, 5.446, 10.189], [7.334, 0.194, 13.901], [2.001, 3.388, 10.673], [4.683, 4.481, 7.16], [9.7, 7.376, 12.632], [3.348, 7.074, 10.575], [8.624, 5.579, 18.547], [9.243, 2.265, 10.015], [3.076, 2.492, 6.398], [8.995, 4.488, 12.132], [0.722, 5.552, 10.359], [6.43, 4.784, 9.042], [10.065, 7.73, 11.082], [9.149, 4.119, 8.055], [7.817, 9.818, 12.627], [2.651, 0.53, 7.933], [3.052, 7.382, 12.143], [9.586, 7.378, 7.041], [9.504, 0.503, 5.616], [8.792, 3.213, 5.616], [6.974, 1.133, 5.426], [4.312, 3.138, 11.489], [6.045, 9.573, 6.771], [5.851, 3.053, 11.903], [5.433, 1.809, 7.314], [8.686, 4.574, 6.561], [8.616, 0.405, 11.698], [6.154, 1.191, 14.368], [1.248, 4.547, 11.486], [1.196, 0.878, 8.567], [8.3, 3.029, 12.419], [10.424, 8.464, 6.144], [8.349, 2.522, 21.947], [1.228, 7.253, 17.428], [1.278, 2.599, 21.988], [10.265, 8.893, 21.466], [10.122, 1.163, 23.759], [2.458, 5.976, 16.538], [4.751, 7.885, 21.963], [8.323, 4.93, 21.339], [5.302, 1.113, 20.203], [10.026, 3.616, 21.478], [0.874, 2.81, 18.139], [6.53, 8.45, 21.193], [6.622, 4.942, 25.147], [1.47, 0.798, 18.63], [4.873, 8.894, 25.512], [2.76, 6.763, 14.758], [4.873, 7.526, 24.041], [5.304, 4.152, 20.049], [3.118, 3.691, 23.561], [6.622, 6.409, 23.753], [10.125, 3.691, 23.564], [10.121, 4.94, 25.15], [3.12, 1.162, 23.756], [4.424, 0.387, 16.519], [4.869, 3.644, 25.512], [1.374, 8.89, 25.513], [6.601, 10.369, 20.82], [10.121, 6.41, 23.757], [7.682, 8.364, 19.182], [1.374, 3.644, 25.524], [1.371, 0.833, 25.574], [8.372, 0.837, 25.573], [3.755, 2.364, 16.048], [8.368, 6.088, 25.571], [6.629, 3.689, 23.564], [4.873, 0.835, 25.566], [3.031, 5.832, 19.987], [4.872, 2.276, 24.04], [6.629, 8.939, 23.558], [1.237, 6.466, 19.404], [1.371, 7.525, 24.038], [1.371, 6.087, 25.571], [8.372, 7.527, 24.039], [1.395, 9.368, 17.825], [5.232, 2.277, 21.832], [3.577, 0.235, 20.673], [0.008, 5.32, 20.5], [1.401, 7.615, 21.848], [10.122, 10.187, 25.144], [1.762, 1.286, 20.593], [1.308, 4.787, 18.023], [6.453, 6.624, 17.531], [3.124, 6.411, 23.757], [6.624, 10.19, 25.143], [10.124, 8.94, 23.557], [5.716, 9.325, 16.845], [6.693, 3.677, 21.454], [8.45, 7.888, 21.867], [1.371, 2.278, 24.048], [8.374, 2.28, 24.046], [3.121, 10.187, 25.143], [8.377, 3.645, 25.522], [7.232, 2.461, 19.646], [1.097, 9.881, 12.605], [3.121, 4.939, 25.148], [6.626, 1.161, 23.753], [2.079, 8.501, 19.529], [4.874, 6.087, 25.574], [8.375, 8.894, 25.514], [3.035, 8.806, 21.344], [3.121, 8.939, 23.556], [1.35, 10.183, 21.681], [8.54, 6.37, 20.022], [1.584, 2.03, 13.342], [2.763, 9.911, 16.571], [2.729, 2.911, 19.434], [9.563, 10.255, 20.177], [5.031, 3.571, 16.389], [10.034, 7.641, 19.798], [5.411, 7.896, 17.89], [3.485, 0.344, 11.856], [8.784, 9.659, 18.723], [3.939, 4.609, 17.583], [5.193, 1.429, 18.196], [9.685, 3.269, 14.703], [3.847, 7.255, 17.313], [6.604, 3.785, 17.375], [5.026, 8.514, 19.577], [0.834, 2.94, 14.778], [5.034, 4.638, 15.1], [7.728, 0.407, 17.934], [3.736, 4.366, 19.423], [1.855, 0.725, 11.942], [9.16, 2.718, 17.627], [9.962, 9.492, 17.465], [6.77, 6.499, 20.4], [4.82, 0.333, 14.595], [0.012, 2.497, 19.864], [7.515, 2.213, 17.902], [0.935, 1.942, 16.251], [6.401, 1.896, 15.874], [1.652, 4.414, 15.336]]}, "structure_after_r2SCAN": {"cell_angstrom": [10.5, 10.5, 31.0], "elements": "O Si Si Si O O O Si O O O O O O O Si O O Si Si O O Si O O Si O O Si O Si O Si O Si O O O Si O O O O O Si Si O O O Si O O O O Si O O Si O O O O O Si O Si O Si Si Si O O O O O Hf O Hf O O Hf Hf Hf Hf Hf O O O Hf O O O O Hf O Hf O O O O O O O O O O O O O Hf O Hf Hf O Hf Hf O O O O Hf Hf O O O Hf O O Hf O Hf Hf Hf O O O Hf O O O O Hf O O Mo O O O O Mo O Mo O Ge O O O O O O Mo O O Ge Mo O O O O O Mo O O O", "tags": "111010100110101011000100100011101000011111101111011010101000010100111010111121111111212121222221221212221222122122211111211122211122221122122121111111111111111111111111111111", "positions_angstrom": [[0.62, 7.137, 13.418], [6.197, 8.321, 10.471], [2.141, 6.552, 13.35], [6.634, 8.382, 7.684], [6.262, 4.538, 11.73], [3.826, 2.789, 8.999], [6.596, 9.196, 11.765], [9.465, 2.589, 8.452], [0.504, 2.255, 7.988], [8.926, 5.856, 12.92], [2.026, 7.554, 9.851], [0.215, 10.23, 7.945], [4.619, 7.969, 10.29], [9.564, 5.928, 6.264], [6.646, 1.979, 10.864], [0.152, 10.073, 6.31], [10.473, 3.83, 12.217], [8.53, 4.839, 10.626], [8.408, 1.641, 6.015], [4.251, 2.934, 7.459], [5.741, 6.997, 7.686], [5.846, 2.272, 13.394], [5.97, 5.375, 7.607], [7.142, 5.053, 6.543], [6.927, 6.881, 10.612], [5.689, 0.572, 6.277], [8.088, 7.968, 7.141], [10.138, 7.206, 8.575], [8.232, 1.842, 11.217], [2.099, 5.058, 12.678], [6.988, 5.288, 10.479], [8.391, 1.663, 7.65], [3.527, 3.737, 10.286], [6.766, 9.087, 9.126], [2.854, 0.858, 6.323], [1.548, 0.157, 5.65], [4.211, 0.313, 5.607], [1.228, 0.766, 10.17], [0.479, 7.015, 9.924], [8.791, 8.54, 13.135], [3.648, 5.404, 10.237], [7.358, 0.108, 13.913], [2.002, 3.329, 10.671], [4.683, 4.481, 7.16], [9.709, 7.298, 12.652], [3.36, 7.019, 10.654], [8.44, 5.228, 18.75], [9.232, 2.243, 10.012], [3.076, 2.492, 6.398], [8.982, 4.425, 12.134], [0.694, 5.467, 10.331], [6.43, 4.784, 9.042], [10.045, 7.629, 11.094], [9.149, 4.119, 8.055], [7.854, 9.762, 12.631], [2.651, 0.53, 7.933], [3.096, 7.274, 12.24], [9.586, 7.378, 7.041], [9.504, 0.503, 5.616], [8.792, 3.213, 5.616], [6.974, 1.133, 5.426], [4.306, 3.054, 11.501], [6.045, 9.573, 6.771], [5.844, 2.949, 11.93], [5.433, 1.809, 7.314], [8.686, 4.574, 6.561], [8.653, 0.362, 11.714], [6.103, 1.012, 14.383], [1.219, 4.471, 11.472], [1.196, 0.878, 8.567], [8.26, 2.981, 12.426], [10.424, 8.464, 6.144], [8.129, 2.246, 22.078], [1.11, 6.943, 17.524], [1.061, 2.289, 22.117], [10.042, 8.577, 21.613], [9.906, 0.882, 23.904], [2.323, 5.684, 16.606], [4.528, 7.626, 22.08], [8.154, 4.666, 21.558], [5.026, 0.938, 20.292], [9.836, 3.322, 21.621], [0.645, 2.49, 18.234], [6.293, 8.164, 21.272], [6.406, 4.661, 25.292], [1.188, 0.466, 18.742], [4.657, 8.613, 25.657], [2.672, 6.539, 14.85], [4.657, 7.245, 24.187], [5.097, 3.596, 20.074], [2.902, 3.41, 23.707], [6.406, 6.128, 23.898], [9.909, 3.41, 23.71], [9.905, 4.659, 25.295], [2.904, 0.881, 23.901], [4.412, 0.065, 16.551], [4.653, 3.363, 25.657], [1.158, 8.609, 25.658], [6.24, 10.084, 20.85], [9.905, 6.129, 23.902], [7.497, 8.032, 19.295], [1.158, 3.362, 25.669], [1.155, 0.552, 25.719], [8.156, 0.556, 25.718], [3.716, 2.047, 16.016], [8.152, 5.807, 25.716], [6.413, 3.408, 23.709], [4.657, 0.554, 25.711], [2.856, 5.458, 20.044], [4.656, 1.994, 24.186], [6.413, 8.658, 23.704], [1.055, 6.124, 19.498], [1.155, 7.244, 24.184], [1.155, 5.806, 25.716], [8.156, 7.246, 24.184], [1.283, 9.059, 17.943], [5.058, 1.995, 22.004], [3.344, -0.033, 20.744], [-0.145, 4.991, 20.635], [1.198, 7.339, 21.993], [9.906, 9.906, 25.29], [1.491, 0.979, 20.7], [1.128, 4.461, 18.086], [6.348, 6.251, 17.62], [2.908, 6.13, 23.902], [6.408, 9.909, 25.288], [9.908, 8.658, 23.703], [5.636, 8.969, 16.91], [6.509, 3.398, 21.616], [8.215, 7.605, 21.991], [1.155, 1.997, 24.193], [8.158, 1.998, 24.191], [2.905, 9.906, 25.288], [8.161, 3.364, 25.668], [7.131, 2.15, 19.756], [1.242, 9.652, 12.482], [2.905, 4.658, 25.293], [6.409, 0.88, 23.899], [1.896, 8.176, 19.654], [4.658, 5.806, 25.719], [8.159, 8.612, 25.66], [2.804, 8.555, 21.504], [2.905, 8.658, 23.702], [1.12, 9.888, 21.812], [8.344, 6.05, 20.206], [1.561, 1.801, 13.336], [2.729, 9.653, 16.767], [2.526, 2.544, 19.496], [9.326, 9.928, 20.315], [4.932, 3.28, 16.45], [9.847, 7.299, 19.953], [5.308, 7.534, 17.954], [3.562, 0.265, 11.781], [8.614, 9.317, 18.832], [3.758, 4.255, 17.64], [5.101, 1.117, 18.237], [9.676, 2.939, 14.687], [3.744, 6.906, 17.36], [6.44, 3.46, 17.531], [4.876, 8.093, 19.628], [0.823, 2.648, 14.828], [4.973, 4.386, 15.194], [7.603, 0.086, 18.018], [3.544, 3.991, 19.46], [1.919, 0.575, 11.906], [9.015, 2.413, 17.701], [9.824, 9.104, 17.615], [6.557, 6.15, 20.557], [4.832, 0.06, 14.61], [-0.199, 2.222, 19.985], [7.37, 1.889, 18.029], [0.919, 1.688, 16.324], [6.33, 1.676, 15.902], [1.578, 4.168, 15.32]]}, "run_times": ["melt and quench of 2 cells with the learned potential PET-MAD, 64 runs (174 atoms): 3,781 to 7,024 s each on 4 vCPUs (AMD EPYC, Intel Xeon).", "r²SCAN relaxation, 128 runs (174 atoms): 132 to 1,080 s each on 16 vCPUs (AMD EPYC, Intel Xeon).", "HSE06 single point, 3 runs (174 atoms): 662 to 1,084 s each on 16 vCPUs (AMD EPYC, Intel Xeon)."]}